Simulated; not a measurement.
{"formula": "Bi2Te2S", "space_group": "R-3m", "property": "spin–orbit splittings at the band edges", "method": {"name": "r²SCAN with spin–orbit coupling", "program": "dft", "known_error": "In our tests on 11 semiconductors with no atom heavier than tellurium, r²SCAN's split-off energies were typically 5% under the measured ones (in Carrier and Wei, arXiv:cond-mat/0403409), while its gaps are usually too narrow, and its spin splittings have had only one test against measurement (Sakano et al., arXiv:1205.3005)."}, "notes": ["The bands, and so the gap, were made self-consistent with spin–orbit coupling, with no atom moved.", "The crystal has an inversion, which with time reversal keeps every level twofold, so no band's spins are split.", "The remaining notes are on the crystal's structure and ground state.", "The ground state's two gaps alone don't show whether spin–orbit coupling has inverted the bands.", "Without spin–orbit coupling, the gap in r²SCAN+rVV10 of a compound of Pb, Bi or Po can be far wider than the real one, as it is in PbTe and Bi₂Te₃.", "With spin–orbit coupling a gap in r²SCAN+rVV10 is usually too narrow, unless the bands are inverted, so it needn't be nearer the real one than the gap without."], "caution": "Some of these results are doubtful; see the notes after them.", "structure": {"cell": {"a": 4.256, "c": 30.54}, "sites": [["Bi", "6c", 0, 0, 0.3901], ["Te", "6c", 0, 0, 0.2185], ["S", "3a", 0, 0, 0]], "relaxed_in": "r²SCAN+rVV10", "starting_structure": "a measured one from the Crystallography Open Database"}, "values": {"r²SCAN_gap_without_the_coupling_eV": 0.63, "r²SCAN_gap_with_the_coupling_eV": 0.18, "valence_top_at": "Γ", "conduction_bottom_at": "Γ", "valence_spin_splitting_meV": 0, "valence_spin_splitting_coefficient_α_eV_Å": 0, "conduction_spin_splitting_meV": 0, "conduction_spin_splitting_coefficient_α_eV_Å": 0}, "measured": ["Measured: band gap 0.22 eV (polycrystal, from the Seebeck coefficient against temperature)."], "ground_state": {"method": "r²SCAN+rVV10", "program": "dft", "energy_above_hull_meV_per_atom": 0, "magnetic_order": "none"}, "notes_on_the_results": {"notes": ["In so narrow a gap the coupling may have inverted the bands, which this calculation doesn't check.", "Without the coupling, neither edge is a threefold level that lies clear of the other bands, so no split-off energy is given.", "The remaining notes are on the crystal's structure and ground state.", "Learned potentials relaxed some other structures of this formula and put them higher, and DFT didn't calculate them, so one may still be lower."]}, "run_times": {"this_property": ["r²SCAN single point, 2 runs (5 atoms): 4 s (64 k-points) and 6 s (338 k-points) on 4 vCPUs (Intel Xeon).", "r²SCAN single point with band energies, 2 runs (5 atoms, 169 k-points): 5 s (bands at 3 k-points) and 15 s (bands at 88 k-points) on 4 vCPUs (Intel Xeon).", "r²SCAN+SOC single point with band energies (5 atoms, 100 k-points, with a search for the band edges): 53 s on 16 vCPUs (AMD EPYC).", "Together these used 16 vCPU-minutes."]}}